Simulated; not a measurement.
{"formula": "Cs2Rb3CuSb2", "space_group": "R-3m", "property": "effective masses", "method": {"name": "r²SCAN+rVV10 without spin–orbit coupling or phonons, as the bare bands' conductivity masses, averaged over each edge's carriers at 300 K", "program": "The DFT code and BoltzTraP2 26.3.1", "known_error": "In our tests against HSE06 with spin–orbit coupling, r²SCAN's mean masses were 8% off for the electrons of 12 semiconductors and 13% off for the holes of nine, which were mostly too light."}, "notes": ["A carrier's mass is the harmonic mean over directions.", "The distance to the next band is the least at one k-point, among the states within 0.1 eV of the edge.", "Spin–orbit coupling on its heavy atoms can change the masses markedly.", "Coordinates of k are in the reciprocal axes of the conventional cell.", "The remaining notes are on the crystal's structure and ground state.", "The gap in r²SCAN+rVV10 is typically 20 to 30% too narrow, by our tests."], "structure": {"cell": {"a": 6.247, "c": 28.547}, "sites": [["Cs", "6c", 0, 0, 0.1423], ["Rb", "3a", 0, 0, 0], ["Rb", "6c", 0, 0, 0.2845], ["Cu", "3b", 0, 0, 0.5], ["Sb", "6c", 0, 0, 0.4127]], "relaxed_in": "r²SCAN+rVV10", "starting_structure": "a calculated one from the Open Quantum Materials Database"}, "values": {"electron_mass_mₑ": 0.24, "electron_masses_by_direction_mₑ": {"in the ab plane": 0.26, "along c": 0.2}, "electron_density_of_states_mass_mₑ": 0.23, "effective_density_of_conduction_states_at_300_K_per_cm3": 2.8e+18, "conduction_bottom_at": "Γ", "distance_to_the_next_conduction_band_eV": 0.57, "hole_mass_mₑ": 2.4, "hole_masses_by_direction_mₑ": {"in the ab plane": 2.1, "along c": 3.2}, "hole_density_of_states_mass_mₑ": 5.8, "effective_density_of_valence_states_at_300_K_per_cm3": 3.5e+20, "valence_top_at": "zone-boundary point k = (0.5, 0, 0.5)", "distance_to_the_next_valence_band_eV": 0.0}, "ground_state": {"method": "r²SCAN+rVV10", "program": "dft", "energy_above_hull_meV_per_atom": 11, "magnetic_order": "none"}, "run_times": {"this_property": ["r²SCAN+rVV10 single point with band energies, 2 runs (8 atoms, 32 k-points): 17 s (bands at 28 k-points) and 23 s (bands at 55 k-points) on 4 vCPUs (Intel Xeon).", "r²SCAN+rVV10 single point with band energies, 4 runs (8 atoms, 32 k-points): from 6 s (bands at 180 k-points) to 27 s (bands at 320 k-points) on 16 vCPUs, summing to 55 s.", "BoltzTraP2, band interpolation and Boltzmann transport (8 atoms, 5 bands, 413 irreducible k-points): 10 s on 4 vCPUs (AMD EPYC).", "Together these used 18 vCPU-minutes."]}}